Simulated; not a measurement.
{"formula": "Hg2SnSe4", "space_group": "I-4", "property": "piezoelectric response", "method": {"name": "r²SCAN+rVV10, from the Berry phases and stresses of strained cells, the Born charges and the vibrations at Γ, at 0 K, with the response to a field in r²SCAN", "program": "dft", "known_error": "In our tests of r²SCAN on three crystals like wurtzite, d₃₃ was 2 to 20% from the measured one, and a soft crystal's coefficients, or those whose electrons' and atoms' parts largely cancel, can be much further off."}, "notes": ["The coefficients are the independent ones of one domain, in Voigt's notation, with x along a and y in the plane of a and b. e is for a held strain, and d for a free crystal. Both change sign in the inverted crystal.", "The values leave out spin–orbit coupling.", "The remaining notes are on the crystal's structure and ground state.", "Without spin–orbit coupling, a narrow gap in r²SCAN+rVV10 of a compound of Sb, Te, Hg or Tl can be too wide as well as too narrow.", "With spin–orbit coupling a gap in r²SCAN+rVV10 is usually too narrow, so it needn't be nearer the real one than the gap without."], "values": {"largest_longitudinal_e_C_per_m2": 0.47, "largest_longitudinal_d_pC_per_N": 10.7, "largest_shear_d_pC_per_N": 19.6, "size_of_hydrostatic_d_pC_per_N": 0.0, "largest_longitudinal_g_mV_m_per_N": 67.2, "largest_thickness_coupling_k2_percent": 2.1, "largest_shear_thickness_coupling_k2_percent": 5.2, "largest_clamped_film_e31f_C_per_m2": 0.43, "largest_harvesting_figure_GPa": 1.1, "e_C_per_m2": {"e14": 0.4, "e15": 0.0, "e31": -0.04, "e36": 0.42}, "d_pC_per_N": {"d14": 19.6, "d15": 0.0, "d31": -4.4, "d36": 15.6}, "elastic_constants_GPa": {"C11": 49.8, "C12": 34.1, "C13": 27.2, "C33": 43.7, "C44": 20.2, "C66": 28.2, "C16": 1.9}}, "structure": {"cell": {"a": 5.821, "c": 11.62}, "sites": [["Hg", "2a", 0, 0, 0], ["Hg", "2c", 0, 0.5, 0.25], ["Sn", "2b", 0, 0, 0.5], ["Se", "8g", 0.2069, 0.2734, 0.637]], "relaxed_in": "r²SCAN+rVV10", "starting_structure": "a measured one from the Crystallography Open Database"}, "ground_state": {"method": "r²SCAN+rVV10", "program": "dft", "energy_above_hull_meV_per_atom": 12, "magnetic_order": "none"}, "notes_on_the_results": {"notes": ["The longitudinal e is largest in size along (x, y, z) = (0.58, 0.58, 0.58), at +0.47 C/m². Of that, −0.75 comes from the electrons with the atoms held, and +1.22 from the atoms' shifts.", "A plate's most nearly longitudinal thickness vibration has a coupling k² of up to 2.1%, with the plate's normal along (x, y, z) = (0.54, 0.58, 0.61). Along it, the static permittivity with the cell held is 17.3, and the stiffness against stretching is 65 GPa. A shear thickness vibration's k² is up to 5.2%, with the normal along (x, y, z) = (0.71, 0.71, 0.00). Its motion is along (x, y, z) = (0.00, 0.00, 1.00), with an e of 0.40 C/m² in size and a stiffness at zero field of 20.2 GPa. The static permittivity along that normal is 15.9.", "In a film that its substrate holds in the plane, the transverse coefficient e₃₁,f, which is the charge on its faces for a stretch in the plane, is up to 0.43 C/m² in size, with the film's normal along c. With that normal, e₃₁,f is −0.43 C/m² for a stretch along (x, y, z) = (0.74, −0.67, 0.00), against +0.43 for one across that. Of the −0.43, +0.64 comes from the electrons with the atoms held, and −1.07 from the atoms' shifts. The harvesting figure e₃₁,f²/ε is up to 1.1 GPa, with the normal along (x, y, z) = (1.00, 0.00, 0.08), where e₃₁,f is 0.40 C/m² in size and the film's relative permittivity is 16.0.", "In size, the largest longitudinal d is 10.7 pC/N, along (x, y, z) = (0.53, 0.62, 0.58). The largest voltage coefficient g of a plate with electrodes on its faces, which is d over the free crystal's permittivity, both along its normal, is 67.2 mV m/N, along (x, y, z) = (0.54, 0.63, 0.55). The largest shear coefficient of any cut is 19.6 pC/N in size, with the field along a, and the shear in the plane normal to the field. The crystal isn't polar, so an equal pressure on all sides gives no polarisation."]}, "run_times": {"this_property": ["r²SCAN+rVV10 finite-difference Γ-point phonons with their ground state (7 atoms, 200 k-points): 1.8 min on 16 vCPUs (AMD EPYC).", "r²SCAN DFPT permittivity and Born charges with their ground state (7 atoms, 200 k-points, further k-points of its own for the field's response): 90 s on 16 vCPUs (AMD EPYC).", "r²SCAN+rVV10 single point with Berry-phase polarisation (7 atoms, 8×8×8 k-mesh): 41 s on 4 vCPUs (AMD EPYC).", "r²SCAN+rVV10 single point with Berry-phase polarisation, 4 runs (7 atoms, 8×8×8 k-mesh): 23 to 37 s each on 16 vCPUs (AMD EPYC), summing to 2.0 min.", "Together these used 88 vCPU-minutes."]}}